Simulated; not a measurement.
{"formula": "Ba2Pt", "space_group": "P4_2/mnm", "property": "relaxed structure and formation energy", "method": {"name": "r²SCAN", "program": "our DFT code", "known_error": "On alloys and other crystals with few anions or none in our tests, it missed measured formation enthalpies by 0.05 eV per atom and volumes by 1.5% on average. Its competing phases and elements may have used any of our builds. Put on one zero, their energies agreed within 0.13 meV per atom in nine of ten, but about one magnetic run in fifty ended in another state."}, "notes": ["A learned potential took the relaxation's first steps, and DFT finished it. No distortion of lower symmetry was looked for, except any that an order of spins or orbitals brings, so the crystal may be unstable against one.", "The values with spin–orbit coupling rest on a further run, with no atom moved. All the others leave it out. In our tests on six compounds, our DFT code and VASP differed by 0.01 eV per atom on average in the coupling's effect on the formation energy.", "The hull is built from a list of measured and predicted phases of these elements, in the same method. Most of those were relaxed by a learned potential and then loosely by DFT, which in a few left the potential's cell as it was.", "In our tests the cohesive energies of 22 transition metals missed by 0.4 eV per atom on average, and a compound carries its elements' errors in proportion.", "The states at the Fermi level are averaged over about 0.1 eV.", "The formation energy is relative to bcc Ba and fcc Pt."], "structure": {"cell": {"a": 7.509, "c": 4.646}, "sites": [["Ba", "4f", 0.2998, 0.2998, 0], ["Pt", "2a", 0, 0, 0]], "relaxed_in": "r²SCAN", "before_relaxation": {"source": "a calculated one from the Alexandria database", "space_group": "Pnnm", "cell": {"a": 7.484, "b": 7.622, "c": 4.688}, "sites": [["Ba", "4g", 0.2795, 0.3188, 0], ["Pt", "2a", 0, 0, 0]]}}, "values": {"formation_energy_eV_per_atom": -0.72, "energy_above_hull_meV_per_atom": 0, "cohesive_energy_eV_per_atom": 3.97, "band_gap_eV": 0.0, "states_at_fermi_level_per_eV_per_atom": 0.35, "unenhanced_sommerfeld_coefficient_mJ_per_K2_per_mol_of_atoms": 0.82, "density_g_per_cm3": 5.96, "volume_Å3_per_atom": 43.66, "magnetic_order": "none", "formation_energy_with_spin_orbit_eV_per_atom": -0.671, "band_gap_with_spin_orbit_eV": 0.0, "states_at_fermi_level_with_spin_orbit_per_eV_per_atom": 0.35, "dimensions_of_bonding": 3, "is_polar": false, "nearest_neighbours_Å": {"Ba–Pt": 3.15}, "neighbours": {"Ba": "3 Pt (2 at 3.15 and 1 at 3.18 Å) [distorted trigonal plane]", "Pt": "6 Ba (4 at 3.15 and 2 at 3.18 Å) [octahedron, angles 85 to 95°]"}, "lowest_mixture_of_other_formulas": [{"formula": "Ba3Pt2", "space_group": "R-3", "share_of_atoms": 0.556, "formation_energy_eV_per_atom": -0.771, "structure_is_by_analogy": true}, {"formula": "Ba3Pt", "space_group": "R-3", "share_of_atoms": 0.444, "formation_energy_eV_per_atom": -0.579, "structure_is_from": "our own calculations"}], "energy_above_that_mixture_meV_per_atom": -35}, "notes_on_the_results": {"notes": ["The crystal's relaxation began in space group Pnnm with 6 atoms in the primitive cell, and ended within 0.03 Å of the higher symmetry of space group P4_2/mnm.", "Another structure of this formula, one from Alexandria in space group R-3m, lies 3 meV per atom below the crystal, which counts as a tie, and its volume is about 5% larger.", "No lower state came from starting with parallel spins."]}, "run_times": {"relaxation_and_ground_state": ["The learned potential PET-MAD, first guess at the structure, which DFT may not use (6 atoms): 13 s on 4 vCPUs (AMD EPYC).", "Our DFT code, r²SCAN single point, 4 runs (6 atoms): from 4 s (128 k-points, light settings) to 18 s (128 k-points, spin-polarised, light settings) on 4 vCPUs (AMD EPYC), summing to 47 s.", "Our DFT code, r²SCAN relaxation, 3 runs (6 atoms): from 6 s (160 k-points, 2 steps) to 31 s (350 k-points, 4 steps) on 16 vCPUs, summing to 49 s.", "Our DFT code, r²SCAN single point with band energies (6 atoms, 180 k-points, bands at 180 k-points): 10 s on 16 vCPUs (Intel Xeon).", "Our DFT code, r²SCAN single point with density of states (6 atoms, 64 k-points, 512-point k-mesh for the density of states): 18 s on 4 vCPUs (AMD EPYC).", "Our DFT code, r²SCAN+SOC single point with density of states (6 atoms, 64 k-points, 512-point k-mesh for the density of states): 11 s on 16 vCPUs (AMD EPYC).", "Together these used 24 vCPU-minutes."]}}